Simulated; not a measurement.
{"defect": "a vacancy of Ge", "place": "3.7 Å into the Si₀.₅Ge₀.₅ from interface 1, strained Si₀.₅Ge₀.₅(001) under SiO₂", "stack": "SiO₂ on strained Si₀.₅Ge₀.₅(001)", "series": ["the Ge vacancy in a stack of SiO₂ on strained Si₀.₅Ge₀.₅(001), by its depth at interface 1, strained Si₀.₅Ge₀.₅(001) under SiO₂"], "model": "The clean cell has 208 atoms and is 10.9 × 10.9 Å in the plane. It repeats 18 Å of Si₀.₅Ge₀.₅ and 12 Å of amorphous SiO₂, with no vacuum. In the plane the Si₀.₅Ge₀.₅ has r²SCAN's lattice constant of Si (a = 5.444 Å). The alloy is ordered, but its atoms that bond to the film's anions are all Si, and so are those that bear H. Its band edges are those of a 16-atom cell, which in r²SCAN lay within 0.06 eV (about 10% of the gap) of the mean of six random 64-atom ones. The film is one small, fully bonded network of about 2.2 g/cm³, which stands in for the glass. The channel's atoms with one, two and three bonds to O number 2, 5 and 2 at interface 1, and 2, 5 and 0 at interface 2. The cell has the bonds of a model of SiO₂ on Si(001). That is one of 48 networks that were annealed by switching bonds under a model of springs, with six H atoms on chosen sorts of site. The learned potential PET-MAD relaxed the lowest, and r²SCAN chose among eight for a low energy, a clean gap, a small field in the channel and a usual density. The cell was aged until 47 anneals and pushes with PET-MAD proposed nothing that r²SCAN put 0.01 eV lower. r²SCAN then relaxed its atoms and its period. A real interface has many local structures, and this is only one. The disorder of so small a cell leaves a built-in field of about 0.5 V/nm in the film, in HSE06, which shifts its levels with depth.", "method": "Plane-wave PAW DFT in our DFT code, with waves that fade out about a cutoff of 510 eV and end at 561, the one k-point (¼, ¼, ¼) and 0.01 eV of Gaussian smearing. The meta-GGA r²SCAN and the screened hybrid HSE06 each relaxed all the atoms, at a fixed lattice. The learned potential PET-MAD, which knows no charge, relaxed 76 starts near this site and proposed 32 forms. Rough neutral single points, and then the relaxed states' orbitals, suggested which charges could be stable with the Fermi level between about -0.2 and 1.1 eV on HSE06's scale below. No charge past ±4 was tried, nor past ±2 in a cell that differs from the clean one only by an O atom or an added H. r²SCAN relaxed the likeliest forms, and some that were built by rule, with the charge +2, +1, 0, −1, −2, −3 or −4. In each charge that it held, it also relaxed any new form among the lowest two that another learned potential found from those forms and 32 or more distortions. That search had two rounds, whose starts and forms are counted together, repeats included. The second had more and other distortions, and handed up to twice as many forms to r²SCAN. HSE06 relaxed the lowest of them and further starts, with the charge 0, −1 or −2. Each charge's lowest state was then solved again, in every functional, with a free spin and a search for lower electronic states. A charge counts only if it stays at the defect. Its periodic images are removed by this study's own solution of Komsa and Pasquarello's model, with a Gaussian charge and a fitted dipole between layers of calculated permittivity, lined up at the far atoms. As a check, HSE06 relaxed each state again in a cell of twice the area, without that search. A layer's band edges are calculated apart, in the same functional on a k-mesh, and lined up by the potential at its inner atoms. They are the bulk material's, and lack a thin layer's confinement, though a monolayer's are those of the lone sheet. A crystal's have r²SCAN's shift from spin–orbit coupling, which nothing else has, and a glass's lie in the tails of its bands. No energy has vibrations or temperature.", "known_errors": "Against 10 measured levels of dangling bonds at Si and SiC under SiO₂, HSE06 was 0.58 eV off on average (28% of the gap). That failed our check, as it did no better between like cases than predicting no change. On Si its +1/0 levels were on average 0.31 eV too low (28%), and its 0/−1 levels 0.13 eV too high (12%). On SiC those of a C adatom over a second-layer C, which may not be the measured centre, were 2.01 eV too high (62%). Against 46 measured levels of main-group defects in bulk crystals, placed in the middle of such stacks' channels, HSE06 gave a value for 43, and was 0.13 eV off on average (7% of the gap). That missed our marks, but beat predicting no change between like cases. Against 24 measured levels of transition metals placed likewise, HSE06 was 0.18 eV off on average (13% of the gap). That passed our check. Against 9 measured levels in insulators, which are less surely assigned, HSE06 gave a value for 7, and was 0.54 eV off on average (8% of the insulator's calculated gap), mostly too low. That missed our marks, but beat predicting no change between like cases. Against 36 measured valence offsets at insulators, HSE06 was 0.73 eV off on average (36% of their size), mostly too low. That missed our marks, but beat predicting no change between like cases. HSE06's isotropic hyperfine couplings were a median of 22% from 9 measured ones. That missed our marks, but beat predicting no change between like cases. This stack's HSE06 barrier for electrons from Si₀.₅Ge₀.₅ into amorphous SiO₂, as a mean over its interfaces, is 0.70 eV (23%) under one laboratory's measurement. A 4×4 k-mesh moved r²SCAN's formation energies of seven defects by up to 0.03 eV (about 1%) in a stack on Si that is 12 Å wide, and a Si vacancy's by 0.18 eV (about 5%) in one of 11 Å. The search for forms had one round unless the method says two, and it can miss a lower one, above all in a glass. After one round, a harder search put some charge over 0.1 eV lower in r²SCAN in 18 of 70 random defects, by 0.55 eV on average (19% of those formation energies) and up to 1.3. After two, a third round did so in 8 of 50 others, by 0.47 eV on average (23% of those formation energies) and up to 1.0. A state with fewer than two unpaired electrons had our DFT code's light search for lower electronic states, and its standard one lowered none of 180 such states. In 139 defects, VASP's r²SCAN levels on the same structures differed by 0.02 eV on average (0.8% of the first layer's HSE06 gap).", "conventions": "Edges, levels and orbitals count from each functional's own valence edge of Si₀.₅Ge₀.₅, where that layer comes nearest to the defect. A formation energy has the Fermi level there, and exchanges atoms with Ge. A solid element has its r²SCAN structure, a dense k-mesh, and no spin unless it's Cr, Mn, Fe, Co or Ni. Atoms keep their numbers in the clean stack. The near atoms' places count from the defect's centre, with z across the layers. Each is at its periodic image nearest that, so a bond may cross the cell's edge. An IAO charge is an atom's charge in our DFT code's intrinsic atomic orbitals. A distortion includes any shift of whole layers against each other, which so small a cell can exaggerate.", "the_site_in_the_clean_stack_in_HSE06": {"atoms": [{"atom": "Ge86", "bonds_angstrom": ["Si 2.337", "Si 2.370", "Si 2.372", "Ge 2.422"], "bond_angles_degrees": [105.3, 107.1, 108.5, 108.7, 112.2, 114.7], "iao_charge": -0.12}], "distances_between_its_neighbours_angstrom": [3.81, 3.81, 3.82, 3.89, 3.91, 4.01]}, "band_edges_eV": {"HSE06": {"Si₀.₅Ge₀.₅": {"valence": 0.0, "conduction": 0.74}, "amorphous SiO₂": {"valence": -3.98, "conduction": 3.49}}, "HISS": {"Si₀.₅Ge₀.₅": {"valence": 0.0, "conduction": 0.98}, "amorphous SiO₂": {"valence": -4.52, "conduction": 4.02}}, "TASK": {"Si₀.₅Ge₀.₅": {"valence": 0.0, "conduction": 0.72}, "amorphous SiO₂": {"valence": -3.79, "conduction": 4.71}}, "r²SCAN": {"Si₀.₅Ge₀.₅": {"valence": 0.0, "conduction": 0.42}, "amorphous SiO₂": {"valence": -3.36, "conduction": 3.0}}, "G₀W₀ from HSE06, in the bulk crystal, on HSE06's scale, with no like correction to the defect's levels": {"known_error": "G₀W₀'s edges aren't shown to be better than the hybrids'. It has no vertex terms or vibrations, its gap of Si is 1.41 eV, or 26% over the 1.12 measured at room temperature, and a start from r²SCAN made seven crystals' gaps 6 to 15% narrower.", "Si₀.₅Ge₀.₅": {"valence": -0.55, "conduction": 0.43}}}, "lowest held charges as the Fermi level rises through the gap of Si₀.₅Ge₀.₅": {"HSE06": ["0", "−1", "−2"], "HISS": ["0", "−1"], "TASK": ["0", "−1", "−2"], "r²SCAN": ["0", "−1"]}, "charge_transition_levels": [{"charges": "0/−1", "eV": {"HSE06": 0.57, "HISS": 0.78, "TASK": 0.4, "r²SCAN": 0.29}, "against Si₀.₅Ge₀.₅": {"in the gap": ["HSE06", "HISS", "TASK", "r²SCAN"]}, "in_HSE06": {"both_charges_can_be_the_lowest": true, "mass_weighted_distortion_angstrom_root_u": 4.8, "note": "The two charges differ in their bonds, so the distortion and any relaxation energy include that rebonding, which may have a barrier.", "from the edges of Si₀.₅Ge₀.₅, eV": {"over_valence": 0.57, "under_conduction": 0.16}, "from the edges of amorphous SiO₂, eV": {"over_valence": 4.55, "under_conduction": 2.92}, "at the fixed atoms of charge 0": {"vertical_level_eV": 0.88, "relaxation_energy_eV": 0.3}, "at the fixed atoms of charge −1": {"vertical_level_eV": 0.22, "relaxation_energy_eV": 0.36}, "eV in a cell of twice the area": 0.64}}, {"charges": "−1/−2", "eV": {"HSE06": 0.72, "HISS": 1.05, "TASK": 0.55, "r²SCAN": 0.49}, "against Si₀.₅Ge₀.₅": {"in the gap": ["HSE06", "TASK"], "over the conduction edge": ["HISS", "r²SCAN"]}, "in_HSE06": {"both_charges_can_be_the_lowest": true, "mass_weighted_distortion_angstrom_root_u": 5.8, "from the edges of Si₀.₅Ge₀.₅, eV": {"over_valence": 0.72, "under_conduction": 0.02}, "from the edges of amorphous SiO₂, eV": {"over_valence": 4.7, "under_conduction": 2.77}, "at the fixed atoms of charge −1": {"vertical_level_eV": 1.01, "relaxation_energy_eV": 0.29}, "at the fixed atoms of charge −2": {"vertical_level_eV": 0.44, "relaxation_energy_eV": 0.28}, "eV in a cell of twice the area": 0.67}}], "U = E(q+1) + E(q−1) − 2E(q), in eV, by q": {"−1": {"HSE06": 0.15, "HISS": 0.28, "TASK": 0.15, "r²SCAN": 0.2}}, "charge_states": [{"charge": "0", "formation_energy_eV": {"HSE06": 2.13, "HISS": 2.58, "r²SCAN": 2.18}, "in_HSE06": {"net_spin_moment_mu_B": 0, "atoms": [{"atom": "Si78", "bonds_angstrom": {"Si72": 2.36, "Si87": 2.368, "Ge69": 2.541, "Si89": 2.61}, "bond_angles_degrees": [97.7, 98.7, 100.4, 101.0, 109.5, 146.8], "iao_charge": -0.04, "iao_charge_in_the_clean_stack": 0.04}, {"atom": "Si89", "bonds_angstrom": {"O107": 1.641, "Si83": 2.335, "Si104": 2.336, "Si78": 2.61}, "bond_angles_degrees": [101.1, 101.6, 106.9, 108.2, 118.1, 121.5], "iao_charge": 0.48, "iao_charge_in_the_clean_stack": 0.49}, {"atom": "Si94", "bonds_angstrom": {"Si102": 2.334, "Si85": 2.367, "Si101": 2.485, "Ge73": 2.71}, "bond_angles_degrees": [95.0, 95.3, 103.7, 104.2, 111.0, 144.3], "iao_charge": -0.06, "iao_charge_in_the_clean_stack": -0.1}, {"atom": "Ge73", "bonds_angstrom": {"Si70": 2.391, "Si81": 2.421, "Ge65": 2.554, "Si94": 2.71}, "bond_angles_degrees": [96.7, 98.5, 101.1, 103.1, 108.8, 145.8], "iao_charge": -0.05, "iao_charge_in_the_clean_stack": -0.04}], "distances_across_the_defect_angstrom": {"Si78–Si89": 2.61, "Si94–Ge73": 2.71, "Si78–Si94": 3.42, "Si89–Si94": 3.46, "Si78–Ge73": 3.56, "Si89–Ge73": 3.56}, "new_bonds_angstrom": {"Ge73–Si94": 2.71, "Si78–Si89": 2.61}, "largest_move_of_a_host_atom_angstrom": {"within 5 Å": 0.98, "beyond": 0.44}, "localised_orbitals": [{"eV": 0.85, "spin": "both", "filling": 0.0, "share_on_the_near_atoms": 0.54, "largest_shares": {"Si94": 0.15, "Ge73": 0.13, "Ge65": 0.09, "Si58": 0.05}}, {"eV": 0.99, "spin": "both", "filling": 0.0, "share_on_the_near_atoms": 0.44, "largest_shares": {"Si78": 0.12, "Ge69": 0.08, "Si89": 0.08, "Ge61": 0.04}}], "included_correction_for_periodic_images_eV": 0.0, "near_atoms_angstrom": {"Si78": [-0.94, -1.38, -0.88], "Si94": [-0.86, 1.47, 0.99], "Si89": [0.92, -1.49, 0.94], "Ge73": [1.08, 1.54, -0.9], "O107": [1.52, -0.14, 1.64], "Si101": [-2.08, 0.0, 2.57], "Ge69": [-2.39, 0.1, -2.35], "Ge65": [2.6, 0.16, -2.42], "Si97": [1.8, 0.71, 3.01], "O144": [-1.15, -1.18, 3.24], "Si102": [0.43, 2.52, 2.63], "Si104": [-0.25, -2.47, 2.72], "Si72": [0.03, -2.67, -2.6], "Si87": [-2.65, -2.63, 0.17], "Si83": [2.74, -2.66, 0.05], "Si70": [0.03, 2.88, -2.58], "Si85": [-2.53, 2.93, 0.17], "Si81": [2.83, 2.84, 0.15]}}, "change of HSE06's formation energy in a cell of twice the area, eV": -0.06, "higher_forms_without_the_electronic_search": {"r²SCAN": [{"eV_higher": 0.87, "net_spin_moment_mu_B": 0, "new_bonds_angstrom": {"Ge73–Si94": 2.64, "Si78–Si94": 2.44, "Si89–Si94": 2.43}, "broken_bonds_angstrom": {"Si85–Si94": 3.54}}]}}, {"charge": "−1", "formation_energy_eV": {"HSE06": 2.7, "HISS": 3.36, "r²SCAN": 2.47}, "in_HSE06": {"net_spin_moment_mu_B": 1, "atoms": [{"atom": "Si78", "bonds_angstrom": {"Si72": 2.379, "Si87": 2.391, "Ge69": 2.523, "Si89": 2.551}, "bond_angles_degrees": [97.5, 98.3, 100.1, 101.0, 107.8, 148.4], "iao_charge": -0.01, "iao_charge_in_the_clean_stack": 0.04}, {"atom": "Si89", "bonds_angstrom": {"O107": 1.635, "Si83": 2.344, "Si104": 2.349, "Si78": 2.551}, "bond_angles_degrees": [101.2, 102.0, 104.7, 107.9, 117.4, 124.5], "iao_charge": 0.49, "iao_charge_in_the_clean_stack": 0.49}, {"atom": "Si94", "bonds_angstrom": {"Si102": 2.331, "Si85": 2.332, "Si101": 2.39}, "bond_angles_degrees": [99.0, 110.5, 110.9], "iao_charge": -0.18, "iao_charge_in_the_clean_stack": -0.1}, {"atom": "Ge73", "bonds_angstrom": {"Si70": 2.404, "Si81": 2.434, "Ge65": 2.505}, "bond_angles_degrees": [95.4, 98.3, 102.3], "iao_charge": -0.18, "iao_charge_in_the_clean_stack": -0.04}], "distances_across_the_defect_angstrom": {"Si78–Si89": 2.55, "Si94–Ge73": 3.07, "Si78–Ge73": 3.35, "Si89–Ge73": 3.38, "Si78–Si94": 3.41, "Si89–Si94": 3.48}, "new_bonds_angstrom": {"Si78–Si89": 2.55}, "largest_move_of_a_host_atom_angstrom": {"within 5 Å": 0.93, "beyond": 0.26}, "hirshfeld_spins": {"Si94": 0.3, "Ge73": 0.13, "Ge65": 0.09, "Si101": 0.05}, "hyperfine_couplings_MHz": [{"atom": "Si94", "isotope": "Si-29", "isotropic": -352.1, "principal_values": [-426.9, -316.1, -313.4]}, {"atom": "Ge73", "isotope": "Ge-73", "isotropic": -201.9, "principal_values": [-210.1, -199.8, -195.8]}, {"atom": "Si101", "isotope": "Si-29", "isotropic": -57.1, "principal_values": [-65.1, -53.9, -52.2]}, {"atom": "Ge65", "isotope": "Ge-73", "isotropic": -52.4, "principal_values": [-61.1, -48.5, -47.5]}], "localised_orbitals": [{"eV": 0.25, "spin": "up", "filling": 1.0, "share_on_the_near_atoms": 0.63, "largest_shares": {"Si94": 0.21, "Ge73": 0.15, "Ge65": 0.09, "Si101": 0.04}}, {"eV": 1.02, "spin": "down", "filling": 0.0, "share_on_the_near_atoms": 0.6, "largest_shares": {"Si94": 0.22, "Ge73": 0.1, "Ge65": 0.08, "Si85": 0.04}}], "included_correction_for_periodic_images_eV": 0.02, "near_atoms_angstrom": {"Si78": [-0.93, -1.32, -0.88], "Si89": [0.88, -1.45, 0.92], "Ge73": [1.12, 1.34, -0.97], "Si94": [-1.08, 1.41, 1.16], "O107": [1.55, -0.16, 1.66], "Ge69": [-2.38, 0.12, -2.35], "Si101": [-2.2, -0.02, 2.71], "Si97": [1.79, 0.73, 3.0], "Si102": [0.36, 2.49, 2.64], "Si104": [-0.28, -2.45, 2.7], "O144": [-1.21, -1.21, 3.28], "Si72": [0.04, -2.65, -2.6], "Ge65": [2.72, 0.19, -2.52], "Si87": [-2.65, -2.61, 0.17], "Si83": [2.7, -2.64, 0.02], "Si70": [0.09, 2.81, -2.56], "Si85": [-2.59, 2.93, 0.22], "Si81": [2.8, 2.77, 0.06]}}, "change of HSE06's formation energy in a cell of twice the area, eV": 0.0, "higher_forms_without_the_electronic_search": {"HSE06": [{"eV_higher": 0.08, "net_spin_moment_mu_B": 1, "new_bonds_angstrom": {"Si78–O107": 1.66, "Si89–Si97": 2.39}, "broken_bonds_angstrom": {"Si97–O107": 3.53}}], "r²SCAN": [{"eV_higher": 0.04, "net_spin_moment_mu_B": 1, "new_bonds_angstrom": {"Si78–O107": 1.66, "Si89–Si97": 2.39}, "broken_bonds_angstrom": {"Si97–O107": 3.53}}, {"eV_higher": 0.52, "net_spin_moment_mu_B": 1, "new_bonds_angstrom": {"Ge73–Si94": 2.63, "Si78–Si94": 2.45, "Si89–Si94": 2.41}, "broken_bonds_angstrom": {"Si85–Si94": 3.48}}]}}, {"charge": "−2", "formation_energy_eV": {"HSE06": 3.42, "HISS": 4.41, "r²SCAN": 2.96}, "in_HSE06": {"net_spin_moment_mu_B": 0, "atoms": [{"atom": "Si78", "bonds_angstrom": {"Si87": 2.474, "Si89": 2.487, "Ge69": 2.558, "Si72": 2.583}, "bond_angles_degrees": [87.4, 93.7, 93.9, 94.7, 99.3, 166.6], "iao_charge": 0.06, "iao_charge_in_the_clean_stack": 0.04}, {"atom": "Si89", "bonds_angstrom": {"O107": 1.638, "Si83": 2.329, "Si104": 2.349, "Si78": 2.487}, "bond_angles_degrees": [100.9, 103.3, 103.9, 114.1, 115.2, 119.6], "iao_charge": 0.46, "iao_charge_in_the_clean_stack": 0.49}, {"atom": "Si94", "bonds_angstrom": {"Si101": 2.345, "Si85": 2.347, "Si102": 2.366}, "bond_angles_degrees": [96.4, 100.5, 114.0], "iao_charge": -0.21, "iao_charge_in_the_clean_stack": -0.1}, {"atom": "Ge73", "bonds_angstrom": {"Si70": 2.408, "Ge65": 2.439, "Si81": 2.439}, "bond_angles_degrees": [97.3, 100.0, 101.2], "iao_charge": -0.25, "iao_charge_in_the_clean_stack": -0.04}], "distances_across_the_defect_angstrom": {"Si78–Si89": 2.49, "Si78–Si94": 2.64, "Si78–Ge73": 3.04, "Si94–Ge73": 3.32, "Si89–Si94": 3.44, "Si89–Ge73": 3.44}, "new_bonds_angstrom": {"Si78–Si89": 2.49}, "largest_move_of_a_host_atom_angstrom": {"within 5 Å": 0.99, "beyond": 0.26}, "localised_orbitals": [{"eV": 0.14, "spin": "both", "filling": 1.0, "share_on_the_near_atoms": 0.52, "largest_shares": {"Ge73": 0.2, "Si70": 0.05, "Si87": 0.04, "Si78": 0.04}}, {"eV": 0.49, "spin": "both", "filling": 1.0, "share_on_the_near_atoms": 0.57, "largest_shares": {"Si94": 0.14, "Si72": 0.11, "Ge69": 0.06, "Si78": 0.06}}], "included_correction_for_periodic_images_eV": 0.09, "near_atoms_angstrom": {"Si78": [-0.87, -0.9, -0.6], "Si94": [-1.3, 1.11, 1.06], "Si89": [0.96, -1.48, 0.99], "Ge73": [1.22, 1.25, -1.09], "O107": [1.71, -0.2, 1.68], "Si102": [0.21, 2.32, 2.41], "Ge69": [-2.4, 0.17, -2.34], "Si72": [-0.03, -2.47, -2.47], "Si97": [1.77, 0.75, 2.99], "Si87": [-2.6, -2.48, 0.19], "Si101": [-2.31, -0.08, 2.8], "Si104": [-0.27, -2.44, 2.75], "O144": [-1.25, -1.24, 3.33], "Si70": [0.13, 2.79, -2.57], "Si83": [2.71, -2.68, 0.03], "Ge65": [2.81, 0.18, -2.61], "Si85": [-2.62, 2.86, 0.21], "Si81": [2.8, 2.76, 0.0]}}, "change of HSE06's formation energy in a cell of twice the area, eV": -0.05, "higher_forms_without_the_electronic_search": {"r²SCAN": [{"eV_higher": 0.46, "net_spin_moment_mu_B": 0, "new_bonds_angstrom": {"Ge73–Si94": 2.64, "Si78–Si94": 2.48, "Si89–Si94": 2.4}, "broken_bonds_angstrom": {"Si85–Si94": 3.22}}, {"eV_higher": 0.76, "net_spin_moment_mu_B": 0, "new_bonds_angstrom": {"Ge69–Ge73": 2.57, "Ge69–Si94": 2.45, "Si78–Si89": 2.43}, "broken_bonds_angstrom": {"Ge61–Ge69": 4.09, "Si62–Ge69": 3.02}}]}}], "charges_tried_and_not_held": {"r²SCAN": {"+2": "a hole lay in the stack's own filled states, wholly or in part", "−3": "an electron lay in the stack's own empty states, wholly or in part", "−4": "an electron lay in the stack's own empty states, wholly or in part"}}, "agreement_of_the_functionals": {"formation_energies_of_one_sign": "3 of 3"}, "run_times": ["r²SCAN relaxation in our DFT code, 47 runs (207 to 208 atoms): 57 to 1,474 s each on 16 vCPUs (AMD EPYC, AMD EPYC 9755, Intel Xeon, Intel Xeon 6975P-C).", "search of the defect's forms with the learned potential PET-MAD, 2 runs (207 atoms): 415 to 452 s each on 16 vCPUs (AMD EPYC).", "r²SCAN single point with a search for lower states in our DFT code, 4 runs (207 to 208 atoms): 113 to 403 s each on 16 vCPUs (AMD EPYC, Intel Xeon).", "r²SCAN rough single points on the proposed forms in our DFT code, 4 runs (207 atoms): 77 to 243 s each on 16 vCPUs (AMD EPYC, Intel Xeon).", "relaxations with a learned potential, and not DFT, 6 runs (207 atoms): 5 to 13 s each on one shared H100.", "HSE06 relaxation in our DFT code, 5 runs (207 to 208 atoms): 292 to 2,395 s each on 16 vCPUs (AMD EPYC, AMD EPYC 9755, Intel Xeon 6975P-C, Intel Xeon Platinum 8259CL).", "HSE06 single point with a search for lower states in our DFT code (208 atoms): 31 s on one H200.", "HSE06 single point with a search for lower states in our DFT code, 3 runs (207 atoms): 572 to 1,082 s each on 32 vCPUs (AMD EPYC, Intel Xeon).", "HISS single point with a search for lower states in our DFT code, 4 runs (207 to 208 atoms): 48 to 96 s each on one H100.", "TASK single point with a search for lower states in our DFT code, 3 runs (207 atoms): 11 to 22 s each on one H100.", "TASK single point with a search for lower states in our DFT code (208 atoms): 99 s on 16 vCPUs (AMD EPYC).", "HSE06 single point with a search for lower states in our DFT code, 4 runs (207 atoms): 32 to 42 s each on one H100.", "r²SCAN relaxation in our DFT code (208 atoms): 32 s on one H100.", "HSE06 relaxation in our DFT code (416 atoms): 37 s on one H200.", "HSE06 relaxation in our DFT code, 3 runs (415 atoms): 35 to 81 s each on one H100."]}